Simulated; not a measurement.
{"formula": "LiMgVO4", "space_group": "Cmcm", "property": "relaxed structure and ground state", "method": {"name": "revPBE+D3", "program": "dft", "in_general": "The crystal is relaxed with density functional theory in a plane-wave PAW code, using revPBE+D3, with spin. That is revPBE, a GGA functional, with the D3(BJ) correction for dispersion forces. DFT starts from a learned potential's guess (PET-MAD or PET-OMat) where that lies near the starting structure, and from the starting structure too where the guess goes far. A few collinear magnetic orders are tried wherever a moment survives, and the relaxation keeps the starting symmetry unless such an order lowers it. All this is at 0 K, for perfectly ordered crystals, without zero-point energy, spin–orbit coupling or a Hubbard U."}, "structure": {"cell": {"a": 5.626, "b": 8.578, "c": 6.215}, "sites": [["Li", "4c", 0, 0.3383, 0.25], ["Mg", "4a", 0, 0, 0], ["V", "4c", 0, 0.645, 0.25], ["O", "8f", 0, 0.2416, 0.5279], ["O", "8g", 0.245, 0.5181, 0.25]], "relaxed_in": "revPBE+D3", "starting_structure": "a measured one from the Crystallography Open Database", "before_relaxation": {"space_group": "Cmcm", "cell": {"a": 5.628, "b": 8.612, "c": 6.238}, "sites": [["Li", "4c", 0, 0.3359, 0.25], ["Mg", "4a", 0, 0, 0], ["V", "4c", 0, 0.649, 0.25], ["O", "8f", 0, 0.2416, 0.5314], ["O", "8g", 0.2474, 0.5191, 0.25]]}}, "values": {"volume_Å3_per_atom": 10.71, "density_g_per_cm3": 3.24, "formation_energy_eV_per_atom": -2.477, "band_gap_eV": 3.36, "least_direct_gap_eV": 3.54, "magnetic_order": "none"}, "measured": ["Measured at 293 K: a = 5.628 Å, b = 8.612 Å and c = 6.238 Å (European Journal of Solid State and Inorganic Chemistry 25, 609, 1988; COD 4030193). The relaxed volume is 0.8% smaller. In the measured cell, the relaxed fractional coordinates put every atom within 0.04 Å of its measured place."], "notes_on_the_results": {"notes": ["Relaxed LiMgVO₄: space group Cmcm, 14 atoms in the primitive cell, 10.71 Å³ per atom, 3.24 g/cm³", "Neighbours: Li has 4 O (2 at 1.92 and 2 at 2.07 Å) [LiO₄, with angles of 84, 109 and 129°]. Mg has 6 O (2 at 2.08 and 4 at 2.12 Å) [MgO₆ octahedron, angles 85 to 95°]. V has 4 O (2 at 1.69 and 2 at 1.76 Å) [VO₄ tetrahedron, angles 103 to 111°]. O1 has 1 V at 1.69 Å, 1 Li at 1.92 Å and 1 Mg at 2.08 Å. O2 has 1 V at 1.76 Å, 1 Li at 2.07 Å and 2 Mg at 2.12 Å. The shortest Li–V distance is 2.63 Å, Mg–Mg 3.11 Å, Li–Mg 3.29 Å, Mg–V 3.42 Å and V–V 3.98 Å.", "Formation energy: −2.477 eV per atom, from bcc Li (space group Im-3m), hcp Mg (space group P6_3/mmc), bcc V (space group Im-3m) and O₂ molecules.", "Magnetism: no moments survive from a start with parallel spins.", "Band gap (revPBE+D3): 3.36 eV, indirect, from the zone-boundary point k = (0, 1, 0) to Γ. The least direct gap is 3.54 eV, at the zone-boundary point k = (0, 1, 0). Here k is in the reciprocal axes of the conventional cell."]}, "run_times": {"this_calculation": ["revPBE+D3 single point, 2 runs (14 atoms): 7 s (60 k-points, spin-polarised) and 9 s (288 k-points) on 4 vCPUs (AMD EPYC).", "revPBE+D3 relaxation (14 atoms, 60 k-points, 6 steps): 8 s on 4 vCPUs (AMD EPYC).", "revPBE+D3 single point with band energies, 2 runs (14 atoms, 60 k-points): 5 s (bands at 8 k-points) and 7 s (bands at 91 k-points) on 4 vCPUs (AMD EPYC).", "s-dftd3, D3 dispersion energies at several volumes (14 atoms): 1 s on 4 vCPUs (AMD EPYC).", "Together these used 2.5 vCPU-minutes."]}}